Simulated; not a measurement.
{"formula": "Sr2CuF6", "space_group": "Pba2", "property": "Bader charges", "method": {"name": "r²SCAN+U (U = 3 eV on Cu), with Bader's analysis of the density", "program": "our DFT code", "known_error": "In our tests on over 100 crystals, our DFT code's and VASP's mean charges of an element differed by 0.01 e in the median, and by about 0.3 e at most, in perchlorates, where our DFT code's match a calculation with all the electrons."}, "notes": ["Sites are numbered by element in the order of the structure's list, and are given only where an element's atoms differ by 0.05 e or more.", "A Bader charge is not an oxidation state: in a salt it's usually smaller, and in an alloy it also counts how the atoms share the space.", "Our own script averages the atoms' charges, and gives any maximum of the density on a bond between two like atoms of a non-metal or metalloid to those atoms.", "The remaining notes are on the crystal's structure and ground state.", "In our tests on five chlorides and bromides, the gap in r²SCAN with a U was up to 1.5 eV too narrow. We have tested no fluoride, whose gap may be several eV too narrow.", "r²SCAN+U can choose the wrong magnetic order, or give one to a crystal that really has none.", "With a U, an order of the d orbitals can distort a crystal far more than it really does."], "caution": "The crystal's structure or ground state is in some doubt; see the notes after the results.", "values": {"mean_charges_e": {"Sr": 1.73, "Cu": 1.42, "F": -0.81}, "charges_of_unlike_sites_e": {"F1": -0.79, "F2": -0.79, "F3": -0.79, "F4": -0.79, "F5": -0.85, "F6": -0.85}, "mean_basin_volumes_Å3": {"Sr": 16.2, "Cu": 10.8, "F": 15.1}}, "structure": {"cell": {"a": 5.657, "b": 5.795, "c": 16.432}, "sites": [["Sr", "2a", 0, 0, 0], ["Sr", "2a", 0, 0, 0.3229], ["Sr", "2b", 0, 0.5, 0.4991], ["Sr", "2b", 0, 0.5, 0.8238], ["Cu", "2a", 0, 0, 0.6615], ["Cu", "2b", 0, 0.5, 0.1615], ["F", "4c", 0.155, 0.187, 0.5818], ["F", "4c", 0.1555, 0.8134, 0.7411], ["F", "4c", 0.1664, 0.3314, 0.2418], ["F", "4c", 0.1668, 0.3318, 0.0811], ["F", "4c", 0.2428, 0.7486, 0.411], ["F", "4c", 0.249, 0.2444, 0.9118]], "relaxed_in": "r²SCAN+U (U = 3 eV on Cu)", "starting_structure": "a calculated one from the Alexandria database"}, "ground_state": {"method": "r²SCAN+U", "program": "our DFT code", "energy_above_hull_meV_per_atom": 36, "magnetic_order": "ferromagnetic", "kind_of_order_is_decided_in_this_method": false}, "notes_on_the_results": {"notes": ["The remaining notes are on the crystal's structure and ground state.", "The crystal's relaxation began in space group P-4b2 with 36 atoms in the primitive cell, and didn't keep that symmetry.", "Another structure of this formula, a measured one (COD 1534087) in space group Cmce, lies 34 meV per atom below the crystal.", "The magnetic order is undecided, since the lowest states are too close to rank with confidence."]}, "run_times": {"this_property": ["Our DFT code, r²SCAN+U single point with Bader charges (36 atoms, 80 k-points, spin-polarised): 80 s on 16 vCPUs (AMD EPYC)."]}}